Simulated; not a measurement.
{"formula": "YCo2B2C", "space_group": "I4/mmm", "property": "magnetic moments under pressure", "method": {"name": "r²SCAN, from cells of slightly less and more volume with the shape and atoms relaxed, at 0 K", "program": "dft", "known_error": "In our tests of r²SCAN on three strongly magnetic metals, the net moment's fall with pressure was within 12% of the measured one in two of them, but three times too small in YFe₂, and in 29 crystals whose d ln m/d ln V was 1 or more, another meta-GGA found no magnetic order in half, and typically differed by a factor of two in the rest."}, "notes": ["The remaining notes are on the crystal's structure and ground state.", "r²SCAN puts the magnetic metals Cr, Fe and Co too low in energy beside many of their compounds, so one that has been made can seem unstable, most of all where that element is among its competing phases.", "r²SCAN can give a metal moments that are too large, or that the real one lacks, and can choose the wrong order."], "structure": {"cell": {"a": 3.494, "c": 10.543}, "sites": [["Y", "2a", 0, 0, 0], ["Co", "4d", 0, 0.5, 0.25], ["B", "4e", 0, 0, 0.3575], ["C", "2b", 0, 0, 0.5]], "relaxed_in": "r²SCAN", "starting_structure": "a calculated one from the Materials Project"}, "values": {"log_moment_slope_with_log_volume": 3.18, "hydrostatic_bulk_modulus_GPa": 188}, "ground_state": {"method": "r²SCAN", "program": "dft", "energy_above_hull_meV_per_atom": 31, "magnetic_order": "antiferromagnetic"}, "notes_on_the_results": {"notes": ["With 2% less and more volume (steps of 0.02 in ln V), and the shape and atoms relaxed, in the same magnetic order, the pressure changes by +3.90 and −3.61 GPa, which is a bulk modulus of 188 GPa. Each 1% of volume changes a by 0.30% and c by 0.39%.", "The integral of the spin density's size, which is 0.44 μB per atom, changes by −6.94% when squeezed and by +5.79% when stretched, so d ln m/d ln V is 3.18."]}, "run_times": {"this_property": ["r²SCAN relaxation in a fixed cell, 5 runs (12 atoms, 726 k-points, spin-polarised): from 18 s (2 steps) to 29 s (3 steps) on 16 vCPUs (AMD EPYC), summing to 1.9 min."]}}